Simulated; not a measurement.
{"series": "Permittivity and gap: a (hkl) superlattice of anatase TiO₂ and SiO₂, with 2 and 1 planes of cations in turn, stress-free", "what_changes": "the layers' plane", "about": "These values are gathered from the members' own records, and the series may have further members that aren't given here. A pair of members is compared in the methods that have both. The methods disagree on it if two put it in opposite orders, each by more than any stated margin, and it's otherwise too close to tell if one is within that margin. Signs are counted likewise. A percentage is null where the mean size is within the margin. Agreement between methods doesn't show that they're right.", "quantities": [{"quantity": "1000 over the static permittivity normal to the layers", "methods_and_checks": ["DFT in VASP at 0 K, in small ordered cells, from structures that the learned potential PET-MAD proposed. Each functional has its own relaxations. A ferroelectric cell's permittivity is that of one frozen domain. So a dopant or strain that makes it more polar can lower it here, and yet raise it at room temperature, by bringing the Curie point nearer. No such permittivity has a check against measurements. Of the checks against measurements that bear on such cells, r²SCAN+rVV10 passed 1 and missed 2, as the members' records say. None was of a superlattice."], "members": [{"member": "(001)", "r²SCAN+rVV10": 77.1, "PBEsol": 75.5, "LDA": 78.2}, {"member": "(100)", "note": "By formal charges, its ions' shifts give a polarisation in µC/cm² of 14.9 in r²SCAN+rVV10, 14.7 in PBEsol and 14.9 in the LDA.", "r²SCAN+rVV10": 37.1, "PBEsol": 34.3, "LDA": 38.3}], "agreement": {"margin": 0.7, "all methods": {"on_each_member's_sign": {"agree": 2, "disagree": 0}, "on_each_pair's_order": {"agree": 1, "disagree": 0}}, "PBEsol against r²SCAN+rVV10": {"on_each_member's_sign": {"agree": 2, "disagree": 0}, "on_each_pair's_order": {"agree": 1, "disagree": 0}, "mean_difference": -2.2, "mean_absolute_difference_as_percent_of_the_mean_size": 3.9, "mean_absolute_difference_in_changes_between_members_as_percent_of_their_mean_size": 3.0}, "LDA against r²SCAN+rVV10": {"on_each_member's_sign": {"agree": 2, "disagree": 0}, "on_each_pair's_order": {"agree": 1, "disagree": 0}, "mean_difference": 1.15, "mean_absolute_difference_as_percent_of_the_mean_size": 2.0, "mean_absolute_difference_in_changes_between_members_as_percent_of_their_mean_size": 0.2}}}, {"quantity": "1000 over the mean static permittivity", "methods_and_checks": ["DFT in VASP at 0 K, in small ordered cells, from structures that the learned potential PET-MAD proposed. Each functional has its own relaxations. A ferroelectric cell's permittivity is that of one frozen domain. So a dopant or strain that makes it more polar can lower it here, and yet raise it at room temperature, by bringing the Curie point nearer. No such permittivity has a check against measurements. Of the checks against measurements that bear on such cells, r²SCAN+rVV10 passed 1 and missed 2, as the members' records say. None was of a superlattice."], "members": [{"member": "(001)", "r²SCAN+rVV10": 58.9, "PBEsol": 57.8, "LDA": 62.1}, {"member": "(100)", "note": "By formal charges, its ions' shifts give a polarisation in µC/cm² of 14.9 in r²SCAN+rVV10, 14.7 in PBEsol and 14.9 in the LDA.", "r²SCAN+rVV10": 36.7, "PBEsol": 34.3, "LDA": 38.2}], "agreement": {"margin": 0.6, "all methods": {"on_each_member's_sign": {"agree": 2, "disagree": 0}, "on_each_pair's_order": {"agree": 1, "disagree": 0}}, "PBEsol against r²SCAN+rVV10": {"on_each_member's_sign": {"agree": 2, "disagree": 0}, "on_each_pair's_order": {"agree": 1, "disagree": 0}, "mean_difference": -1.75, "mean_absolute_difference_as_percent_of_the_mean_size": 3.7, "mean_absolute_difference_in_changes_between_members_as_percent_of_their_mean_size": 5.9}, "LDA against r²SCAN+rVV10": {"on_each_member's_sign": {"agree": 2, "disagree": 0}, "on_each_pair's_order": {"agree": 1, "disagree": 0}, "mean_difference": 2.35, "mean_absolute_difference_as_percent_of_the_mean_size": 4.9, "mean_absolute_difference_in_changes_between_members_as_percent_of_their_mean_size": 7.7}}}, {"quantity": "the permittivity between fields of ±1 MV/cm normal to the layers", "methods_and_checks": ["DFT in VASP at 0 K, in small ordered cells, from structures that the learned potential PET-MAD proposed. Each functional has its own relaxations. Of the checks against measurements that bear on such cells, r²SCAN+rVV10 passed none and missed 1, as the members' records say. None was of a superlattice."], "members": [{"member": "(001)", "r²SCAN+rVV10": 13.0, "PBEsol": 13.2, "LDA": 12.8}, {"member": "(100)", "r²SCAN+rVV10": 26.9, "PBEsol": 29.0, "LDA": 26.0}], "agreement": {"margin": 0.8, "all methods": {"on_each_member's_sign": {"agree": 2, "disagree": 0}, "on_each_pair's_order": {"agree": 1, "disagree": 0}}, "PBEsol against r²SCAN+rVV10": {"on_each_member's_sign": {"agree": 2, "disagree": 0}, "on_each_pair's_order": {"agree": 1, "disagree": 0}, "mean_difference": 1.15, "mean_absolute_difference_as_percent_of_the_mean_size": 5.8, "mean_absolute_difference_in_changes_between_members_as_percent_of_their_mean_size": 13.7}, "LDA against r²SCAN+rVV10": {"on_each_member's_sign": {"agree": 2, "disagree": 0}, "on_each_pair's_order": {"agree": 1, "disagree": 0}, "mean_difference": -0.55, "mean_absolute_difference_as_percent_of_the_mean_size": 2.8, "mean_absolute_difference_in_changes_between_members_as_percent_of_their_mean_size": 5.0}}}, {"quantity": "the gap, in eV", "methods_and_checks": ["DFT in VASP at 0 K, in small ordered cells, from structures that the learned potential PET-MAD proposed. Each functional has its own relaxations, but for the hybrids and any G₀W₀, which are on the r²SCAN+rVV10 structures. Of the checks against measurements that bear on such cells, HSE06 passed 1 and missed none, as the members' records say. None was of a superlattice."], "members": [{"member": "(001)", "r²SCAN+rVV10": 2.5, "PBEsol": 2.17, "LDA": 2.17, "HSE06": 3.7, "dielectric-dependent hybrid": 3.8}, {"member": "(100)", "r²SCAN+rVV10": 2.57, "PBEsol": 2.18, "LDA": 2.21, "HSE06": 3.78, "dielectric-dependent hybrid": 3.92}], "agreement": {"margin": 0.02, "all methods": {"on_each_member's_sign": {"agree": 2, "disagree": 0}, "on_each_pair's_order": {"agree": 0, "disagree": 0, "too_close_to_tell": 1}}, "PBEsol against r²SCAN+rVV10": {"on_each_member's_sign": {"agree": 2, "disagree": 0}, "on_each_pair's_order": {"agree": 0, "disagree": 0, "too_close_to_tell": 1}, "mean_difference": -0.36, "mean_absolute_difference_as_percent_of_the_mean_size": 14.2, "mean_absolute_difference_in_changes_between_members_as_percent_of_their_mean_size": 85.7}, "LDA against r²SCAN+rVV10": {"on_each_member's_sign": {"agree": 2, "disagree": 0}, "on_each_pair's_order": {"agree": 1, "disagree": 0}, "mean_difference": -0.345, "mean_absolute_difference_as_percent_of_the_mean_size": 13.6, "mean_absolute_difference_in_changes_between_members_as_percent_of_their_mean_size": 42.9}, "HSE06 against r²SCAN+rVV10": {"on_each_member's_sign": {"agree": 2, "disagree": 0}, "on_each_pair's_order": {"agree": 1, "disagree": 0}, "mean_difference": 1.21, "mean_absolute_difference_as_percent_of_the_mean_size": 47.5, "mean_absolute_difference_in_changes_between_members_as_percent_of_their_mean_size": 14.3}, "dielectric-dependent hybrid against r²SCAN+rVV10": {"on_each_member's_sign": {"agree": 2, "disagree": 0}, "on_each_pair's_order": {"agree": 1, "disagree": 0}, "mean_difference": 1.32, "mean_absolute_difference_as_percent_of_the_mean_size": 52.3, "mean_absolute_difference_in_changes_between_members_as_percent_of_their_mean_size": 71.4}}}]}